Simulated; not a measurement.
{"formula": "Ti3AuAl2", "space_group": "P4/mmm", "property": "optical response and colour of a metal", "method": {"name": "r²SCAN", "program": "dft", "known_error": "In our tests on 21 metals, its reflectance near 633 nm missed the measured one by 4 percentage points in the median, but by 19 to 28 in copper, TiN and AuAl₂, and in an earlier test by 38 in VN."}, "notes": ["The spectrum is that of independent particles, without local fields or spin–orbit coupling. The free electrons' damping isn't calculated, but taken as 0.1 eV. The transitions between bands are smeared by 0.1 eV, and their lifetimes, which would smooth peaks and dips, are left out.", "A reflectance is a flat surface's at normal incidence, and the colour is that of its mirror reflection in daylight. They and ε are means over polarisations. The film is free-standing and has that mean ε, and the sunlight is AM1.5G. The sphere is far smaller than the wavelength, and a value for a range is a mean over photon energy.", "These are the figures of the magnetic order that is given, and can change much with that order. The plasma energy and colour can be far off if the moments are false.", "The lowest plasmon is taken as the first energy at which ε₁ rises through zero with an ε₂ under 2, or under 5 if that zero is sharp. The strongest peak of energy loss can lie far higher. Over 8 eV ε₁ often grazes zero, so the plasmon can be many eV wide, and another zero could have counted. Its energy hasn't been tested against measurement.", "The remaining notes are on the crystal's structure and ground state.", "r²SCAN can give a metal moments that are too large, or that the real one lacks, and can choose the wrong order."], "values": {"unscreened_plasma_energy_of_free_electrons_eV": 3.92, "least_unscreened_plasma_energy_over_polarisations_eV": 2.44, "polarisation_of_plasmon_and_onset": "across c", "lowest_plasmon_eV": 14.56, "interband_onset_eV": null, "reflectance_percent": {"450 nm": 51, "550 nm": 51, "633 nm": 51, "650 nm": 51}, "permittivity_at_633_nm": {"ε1": 0.98, "ε2": 18}, "interband_ε2": {"0.5 eV": 47, "0.75 eV": 37, "1 eV": 29, "1.25 eV": 28, "1.5 eV": 26, "2 eV": 18, "3 eV": 13, "5 eV": 8.7}, "colour_CIELAB": {"L*": 77, "a*": -1, "b*": 0, "C*": 1}, "sunlight_absorbed_by_an_opaque_piece_percent": 42, "daylight_through_a_10_nm_film_percent": 25, "width_of_hyperbolic_range_eV": 0.0, "absorption_of_a_small_sphere_in_water_um2_per_um3": {"400 to 700 nm": 16, "700 to 1350 nm": 5.7}, "mean_interband_ε2_from_800_to_2500_nm": 32}, "structure": {"cell": {"a": 2.847, "c": 12.128}, "sites": [["Ti", "1a", 0, 0, 0], ["Ti", "2g", 0, 0, 0.3317], ["Au", "1d", 0.5, 0.5, 0.5], ["Al", "2h", 0.5, 0.5, 0.1657]], "relaxed_in": "r²SCAN", "starting_structure": "a calculated one from the Alexandria database"}, "ground_state": {"method": "r²SCAN", "program": "dft", "energy_above_hull_meV_per_atom": 55, "magnetic_order": "antiferromagnetic"}, "notes_on_the_results": {"notes": ["The free electrons' plasma energy is 3.92 eV (4.5 across c and 2.4 along c). The plasmon is given for light polarised across c, where the crystal conducts best. That polarisation's ε₁ first rises through zero at 1.77 eV, but with an ε₂ of 18 that is too damped to count as a plasmon. The lowest zero that is sharp, or has little loss, is the plasmon at 14.56 eV.", "Up to 8 eV, the mean ε₂ of the transitions between bands has a local peak of 12 at 6.1 eV. For light polarised across c, the ε₂ of the transitions between bands is already over 1 at 0.3 eV, the lowest energy that is looked at, so no onset is given. A clear window, in which it stays under 1 just above the plasmon, is looked for only where the plasmon lies under 5 eV.", "At 633 nm, by axis, ε is 2.4 + 19i across c and −1.8 + 15i along c.", "Between 0.5 and 5 eV, a small sphere of it in water absorbs with its most prominent peak at 4.44 eV, where its cross-section for each volume is 47 μm² per μm³ and ε is 0.23 + 7.5i for the polarisation that absorbs most. The sphere's plasmon needs ε₁ near −3.5 and a small ε₂.", "From 3.39 eV to 4.34 eV, ε₁ is negative for one polarisation and positive for another, and that is the widest of several such stretches. But to count as hyperbolic it has to be larger in size than ε₂ in both, and no such range is 0.05 eV wide. Within that stretch it comes nearest at 3.83 eV, where ε is −1.3 + 9.5i across c and 1.0 + 7.5i along c.", "The remaining notes are on the crystal's structure and ground state.", "The crystal lies 55 meV per atom above another structure of this formula, one from OQMD in space group Cmmm."]}, "run_times": {"this_property": ["r²SCAN single point with independent-particle optics (12 atoms, 576 k-points, 288-point k-mesh for the optics, 153 bands, k·p interpolation between the k-points, spin-polarised): 2.7 min on 16 vCPUs (Intel Xeon)."]}}